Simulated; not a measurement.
{"formula": "V4CrRu", "space_group": "Cmmm", "property": "magnetic ground state among collinear orders", "method": {"name": "r²SCAN", "program": "dft", "known_error": "On metals of V to Ni other than oxides and halides in our tests, it told rightly whether a magnet has a net moment or is an antiferromagnet in 82 of 96, made strong magnets' net moments 14% too large on average, and gave moments to 13 of 22 that have no magnetic order. Its competing phases and elements may have used any of our builds. Put on one zero, their energies agreed within 0.13 meV per atom in nine of ten, but about one magnetic run in fifty ended in another state."}, "notes": ["r²SCAN puts the magnetic metals Cr, Fe and Co too low in energy beside many of their compounds, so one that has been made can seem unstable, most of all where that element is among its competing phases."], "values": {"magnetic_order": "none", "kind_of_order_is_decided_in_this_method": true, "net_moment_μB_per_formula_unit": 0.0}, "structure": {"cell": {"a": 4.16, "b": 8.919, "c": 4.156}, "sites": [["V", "4i", 0, 0.3346, 0], ["V", "4j", 0, 0.1629, 0.5], ["Cr", "2a", 0, 0, 0], ["Ru", "2c", 0.5, 0, 0.5]], "relaxed_in": "r²SCAN", "starting_structure": "a calculated one from the Alexandria database"}, "ground_state": {"method": "r²SCAN", "program": "dft", "energy_above_hull_meV_per_atom": 18}, "notes_on_the_results": {"notes": ["No lower state came from starting with parallel or opposed spins."]}}